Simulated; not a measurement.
{"formula": "AgFeS2", "space_group": "I-42d", "property": "magnetocrystalline anisotropy and orbital moments", "method": {"name": "r²SCAN with spin–orbit coupling, in the projected form, by second variation, without the spins' canting", "program": "dft", "known_error": "On insulators with first-row d³ or high-spin d⁵ ions in our tests, it missed the measured anisotropy by up to 0.35 meV per magnetic atom. On eight of those in the DFT code, second variation missed by up to 0.13 meV, which was half of that crystal's measured value, and gave the wrong sign for one with a tiny anisotropy. r²SCAN has no unique form for spins that can tilt. On 60 random magnets with small cells, in the DFT code but with older PAW data and coarser k-meshes, the spin–orbit part in its multicollinear form, which we trust less, differed from the projected form's by a median of 21%, and had the other sign for 6."}, "notes": ["The anisotropy is for 0 K, and includes the dipolar energy. We haven't tested the orbital moments against measurements.", "The remaining notes are on the crystal's structure and ground state.", "r²SCAN's large moments can open a gap in a chalcogenide or pnictide of Fe, Co or Ni that is really a metal, as FeSe is, though a real gap may also be over twice as wide.", "r²SCAN can choose the wrong magnetic order, or give one to a crystal that really has none."], "caution": "Some of these results are doubtful; see the notes after them.", "values": {"anisotropy_constant_MJ_per_m3": 0.036, "anisotropy_energy_meV_per_magnetic_atom": 0.019, "easy_axis": "c", "direction_is_clear_of_the_known_error": false, "orbital_moments_μB": {"spins along c": {"Fe": 0.034}, "spins along a": {"Fe": 0.034}}}, "structure": {"cell": {"a": 5.653, "c": 10.398}, "sites": [["Ag", "4a", 0, 0, 0], ["Fe", "4b", 0, 0, 0.5], ["S", "8d", 0.2947, 0.25, 0.125]], "relaxed_in": "r²SCAN", "starting_structure": "a measured one from the Crystallography Open Database"}, "ground_state": {"method": "r²SCAN", "program": "dft", "energy_above_hull_meV_per_atom": 0, "magnetic_order": "antiferromagnetic"}, "notes_on_the_results": {"notes": ["In the calculated order, spins are opposed in all of the Fe–Fe pairs at 3.84 Å. The real crystal's pattern can be another.", "Spin–orbit coupling is added to the collinear state by second variation. In r²SCAN the spin moments within atomic spheres are Fe ±3.40 μB. Without spin–orbit coupling, and on a rough k-mesh, the gap is about 1.0 eV.", "The easy axis comes out as c. Spins at right angles to it, along a, cost 0.0187 meV per magnetic atom more, so K = 0.0361 MJ/m³, to within about 0.0134 from the k-points and their smearing. K is less than semilocal functionals usually miss by in an insulator, so which direction is easier isn't settled.", "In meV per magnetic atom, the energy along a less that along c is made of +0.0280 from spin–orbit coupling in second variation and −0.0092 from the dipolar fields between the atoms (without a sample's shape). Half the change in each element's spin–orbit energy is Ag +0.0243, Fe +0.0145, S −0.0104. That splits what two elements cause together equally between them, and would add up to the first part if second order were exact.", "Orbital moments are means over a site's atoms, projected on orthogonalised (Löwdin) atomic orbitals, in second variation, and positive where parallel to the atom's spin.", "The dipolar part is summed over the spin density of the run without spin–orbit coupling. It leaves out each atom's field on itself, taking an atom to be all the points that lie nearest to it. With touching spheres as the atoms, it would be −0.0090 meV per magnetic atom, in place of −0.0092.", "In its projected form, r²SCAN sees the spin density only along the direction that is being tested, so a tilt of the spins away from that direction has no exchange field. Symmetry lets the spins cant when they lie along some of these directions. The projected form leaves out the energy of that canting, which can exceed the whole anisotropy, and reverse its sign. Second variation in the multicollinear form, which includes canting but can also give an ion a false anisotropy, above all one of spin ½, would make the whole energy along a less that along c +0.0029 meV per magnetic atom, in place of +0.0187.", "The finest k-mesh has 1,000 points, with a smearing of 0.05 eV. The directions are compared by their free energies at that smearing. The PAW data and the cutoff, of 561 eV, are the defaults of the DFT code."]}, "run_times": {"this_property": ["r²SCAN single point (8 atoms, 5×5×5 k-mesh, spin-polarised): 11 s on 4 vCPUs (Intel Xeon).", "NumPy and SciPy, dipolar sum over the spin density: 3 s on 4 vCPUs (Intel Xeon).", "r²SCAN single point with force-theorem magnetic anisotropy, continued from the converged state, 2 runs (8 atoms, 5×5×5 k-mesh, 10×10×10 k-mesh for the non-self-consistent bands, spin-polarised): 99 s to 1.9 min each on 4 vCPUs (Intel Xeon).", "Together these used 15 vCPU-minutes."]}}